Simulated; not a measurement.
{"formula": "CdSn2As2", "space_group": "R-3m", "property": "surface energy and work function", "of": {"face": "(1 0 -1 1)", "termination": "half a plane of Cd, with Sn at 0.73 Å beneath it as cut"}, "method": {"name": "r²SCAN+rVV10 on a slab", "program": "dft", "known_error": "In our r²SCAN tests, work functions were 0.2 eV too low on average and up to 0.7 (37 faces of 16 crystals), and five elements' mean surface energies within 21% of measurement; compounds' are untested."}, "notes": ["The surface stress is rough: in our test on one face of a metal, it went from 0.8 to 1.9 N/m with the mesh and the thickness.", "The cut leaves half of one plane on each side, and a face that ends in a whole plane can have very different values.", "The cut breaks 8.6 Cd–As (2.89 Å), 5.7 Sn–As (2.75 Å) and 5.7 Sn–Sn (3.23 Å) bonds per nm², for the two new faces together.", "The slab is bare and stoichiometric. A learned potential (PET-OMat) chose its cut and starting positions, from which r²SCAN+rVV10 relaxed it, with its middle held. A reconstruction may have been missed, and no other thickness was tried.", "The values leave out spin–orbit coupling."], "caution": "Some of these results are doubtful; see the notes after them.", "values": {"surface_energy_J_per_m2": 0.71, "work_function_eV": 4.36, "tensile_surface_stress_averaged_over_directions_N_per_m": -0.1, "outer_atoms_move_out_from_slab_middle_A": {"Cd": -0.91}}, "structure": {"cell": {"a": 4.035, "c": 25.78}, "sites": [["Cd", "3a", 0, 0, 0], ["Sn", "6c", 0, 0, 0.2102], ["As", "6c", 0, 0, 0.3999]], "relaxed_in": "r²SCAN+rVV10", "starting_structure": "a calculated one from the Alexandria database", "slab": {"atoms": 50, "thickness_A": 17.3, "surface_cell": {"a": 8.07, "b": 8.9, "gamma": 103.1}}}, "ground_state": {"method": "r²SCAN+rVV10", "program": "dft", "energy_above_hull_meV_per_atom": 40, "magnetic_order": "none"}, "notes_on_the_results": {"notes": ["Relaxing moves Cd atoms by up to 1.0 Å, so the values are of a face that has rearranged, and may no longer end as it was cut.", "Another cut of this face gives 0.74 J/m², as the mean of its two sides."]}, "run_times": {"this_property": ["The learned potential PET-OMat, first guess at the structure, which DFT may not use (5 atoms): 9 s on 4 vCPUs (Intel Xeon).", "The learned potential PET-OMat, screening and relaxations of candidate slabs, 3 runs (at most 112 atoms): from 48 s (1 face) to 3.0 min (14 faces) on 16 vCPUs, summing to 5.2 min.", "r²SCAN+rVV10 relaxation in a fixed cell (10 atoms, 81 k-points, cell with vacuum, 5 steps): 13 s on 4 vCPUs (AMD EPYC 9R45).", "r²SCAN+rVV10 relaxation in a fixed cell, 3 runs (cell with vacuum, 7 steps): from 55 s (25 atoms, 45 k-points) to 2.5 min (50 atoms, 25 k-points) on 16 vCPUs (AMD EPYC), summing to 5.5 min.", "r²SCAN+rVV10 single point, 3 runs: from 11 s (10 atoms, 196 k-points, cell with vacuum) to 95 s (5 atoms, 1,960 k-points) on 4 vCPUs, summing to 2.4 min.", "r²SCAN+rVV10 single point, 5 runs: from 20 s (5 atoms, 1,862 k-points) to 2.7 min (50 atoms, 49 k-points, cell with vacuum) on 16 vCPUs (AMD EPYC), summing to 6.2 min.", "Together these used 4.7 vCPU-hours.", "These runs were for 4 cuts of its faces together."]}}